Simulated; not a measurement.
{"formula": "Bi3Se3S", "space_group": "P2_1/m", "property": "band gap", "method": {"name": "HSE06, without phonons or spin–orbit coupling, but for the values that name the coupling", "program": "dft", "known_error": "In our tests HSE06 closed several narrow gaps, of up to 0.3 eV, and an optical one of 0.75 eV. A zero can also be false where the real crystal has a lower symmetry."}, "notes": ["The calculation keeps the crystal's symmetry, so it could miss a gap that needs orbitals or charges to order, or atoms to pair."], "caution": "The crystal's structure or ground state is in some doubt; see the notes after the results.", "structure": {"cell": {"a": 7.883, "b": 4.38, "c": 11.568, "beta": 84.09}, "sites": [["Bi", "2e", 0.0606, 0.25, 0.1376], ["Bi", "2e", 0.2425, 0.25, 0.5963], ["Bi", "2e", 0.569, 0.25, 0.1375], ["Se", "2e", 0.0186, 0.25, 0.3715], ["Se", "2e", 0.5171, 0.25, 0.3773], ["Se", "2e", 0.6953, 0.25, 0.877], ["S", "2e", 0.204, 0.25, 0.8439]], "relaxed_in": "r²SCAN+rVV10", "starting_structure": "a calculated one from the Alexandria database"}, "values": {"band_gap_eV": 0.0, "band_gap_with_spin_orbit_eV": 0.0}, "ground_state": {"method": "r²SCAN+rVV10", "program": "dft", "energy_above_hull_meV_per_atom": 101, "band_gap_eV": 0.0, "band_gap_with_spin_orbit_eV": 0.0, "magnetic_order": "none"}, "notes_on_the_results": {"notes": ["When HSE06 is made self-consistent with spin–orbit coupling, there is still no gap.", "The remaining notes are on the crystal's structure and ground state.", "The crystal's relaxation moved far from the starting structure.", "Started from a learned potential's guess instead, DFT relaxes the crystal into another form, with space group P2_1/m and 28.84 Å³ per atom, which is 4 meV per atom lower."]}, "run_times": {"this_property": ["HSE06 single point with band energies (14 atoms, 36 k-points, bands at 5 k-points): 20 s on 32 vCPUs (AMD EPYC).", "r²SCAN+SOC single point with band energies (14 atoms, 72 k-points, with a search for the band edges over many further k-points): 46 s on 16 vCPUs (AMD EPYC).", "HSE06+SOC single point (14 atoms, 36 k-points): 3.9 min on 32 vCPUs (AMD EPYC).", "r²SCAN single point (14 atoms, 24 k-points): 7 s on 4 vCPUs (AMD EPYC 9R45).", "r²SCAN single point (14 atoms, 240 k-points): 28 s on 16 vCPUs (AMD EPYC).", "r²SCAN single point with band energies (14 atoms, 120 k-points, bands at 198 k-points): 15 s on 16 vCPUs (AMD EPYC).", "Together these used 2.7 vCPU-hours."]}}